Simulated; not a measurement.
{"film": "amorphous In–Ga–Zn oxide (In:Ga:Zn = 1:4:1)", "defect": "one added H", "method": "Plane-wave PAW DFT in VASP 6.6.1, with the potentials In_d, Ga_d_GW, Zn, O and H, at 450 eV, in a periodic amorphous cell of about 72 metal atoms, made self-consistent at the one k-point (¼, ¼, ¼). Each run begins with a rough one in PBEsol, which in a charged cell gives a BRMIX warning, as it starts from neutral atoms. Every run is a single point at a structure that r²SCAN relaxed in our DFT code, in a cell that a learned potential had quenched. A defect's structure is a minimum from a search about one site. It needn't be the lowest there, nor its charge the stable one. The cell has one defect for about 100 O, and a uniform background cancels any charge. Its O are matched to the perfect film's by the least movement, which also names any vacant site, and a distance from the defect is from the nearest of that site and its H. r²SCAN and LAK are meta-GGAs, and HSE06 is a screened hybrid. A shift is a core electron's binding energy, as XPS sees it, less its element's mean in the perfect cell. An initial-state shift has no hole, and is that of the depth of r²SCAN's 1s level, for the metals too. A shift with the hole comes from the cost in total energy of taking an electron from one atom's O 1s, In 3d, Ga 2p or Zn 2p shell and out of the cell, while the valence electrons relax, without spin, and the atoms and the other core electrons are held. That cost less the 1s level's depth is set against its mean over eight O, or two atoms of that metal, drawn at random from the perfect cell, and the difference is added to the initial-state shift. A defect's cell is aligned with the perfect one on the levels of the half of the atoms that lie furthest from the defect. The atoms described are any hydroxyl's O, the nearest metal to any H on metal and, where electrons are trapped, the nearby metal or pair of metals whose spheres gain most s electrons in r²SCAN. Beside an H, those must also match the metals that hold the electrons in our DFT code. If that leaves no O or no metal, the most changed one is added, which is that within 4 Å whose 1s level the defect moves most, up or down. In, Ga and Zn count as bonded to O within 2.65, 2.35 and 2.5 Å, and to H within 2.45, 2.2 and 2.25, and H to O within 1.3.", "film's_making": "The film is modelled by 8 cubic, periodic and stoichiometric cells of 174 atoms, with no surface and no hydrogen of their own. A learned potential cooled each from a melt, at 10 K/ps from 1,900 to 700 K, at no pressure. r²SCAN relaxed the cells to zero pressure, though a cube keeps a shear stress of about 1 GPa, and aged them: it put a vacancy (neutral, and +2) or a proton at each O, or a hydride beside each metal atom, relaxed, undid that and relaxed again, and kept any form that was over 0.04 eV lower with no O–O or metal–metal bond. A wider search can still find lower ones. A sputtered or ALD film isn't made so, and its structure may differ.", "known_errors": "An initial-state shift can have the wrong sign beside a defect: in our first 450 or so defects, r²SCAN's hole added 0.4 to 1.0 eV at a hydroxyl, and took 0.3 to 1.0 eV from a metal with trapped electrons, 0.2 ± 0.1 from a hydride's metal and 0.1 ± 0.2 from an O beside a vacancy. Beside a charged defect that was alone, with no free carriers, the shifts would be roughly 0.2 eV higher for each positive charge and lower for each negative one, which can be 100% of them, and that isn't added. The few drawn atoms leave the zero of the shifts with a hole unsure by about 0.04 eV, or 8% of a shift of 0.5 eV. In five defects' cells, a cutoff of 600 eV or four k-points moved r²SCAN's shifts by at most 0.01 eV, or 2% of their mean size. Between gases, such shifts were within about 5% of those of PySCF with all electrons, though each metal had only two or three gases. No larger cell was tried, and no second code has repeated a film.", "lab_check": "Against hydroxyls' measured O 1s shifts in eight crystalline hydroxides and oxyhydroxides, r²SCAN's were 14% (0.16 eV) off on average, mostly too small, which passes our bar of 25%. LAK's and HSE06's were 12% off. In amorphous InGaZnO₄, ZnGa₂O₄ and ZnAl₂O₄, seven separations of O 1s from a metal's line, less the same in that metal's own oxide, were 92% (0.23 eV) off in r²SCAN, which misses that bar, though the sources themselves scatter by 0.1 to 0.3 eV. The shifts of metal–metal bonds in GaSe and InSe had the right sign and were 33% too small, but are too few for a test. No shift at a vacancy or a hydride was checked.", "series": "XPS shifts: added H atoms in amorphous In–Ga–Zn oxide (In:Ga:Zn = 1:4:1)", "cell": {"name": "cell 6, site 126", "atoms_with_no_defect": "In12 Ga48 Zn12 O102", "side_Å": 13.08, "film's_density_g/cm³": 5.53}, "charge": "−1", "hydrogen_is": "H on metal", "atoms_within_4_Å_of_the_defect_or_described_below,_by_their_numbers_in_this_cell,_xyz_in_Å": "H 174: 0.00 0.00 0.00; In 0: 1.29 -0.30 -1.25; O 75: -0.33 0.04 -2.64; O 161: 2.60 0.68 0.13; O 116: 0.05 0.32 2.69; O 137: 1.20 -2.35 -0.90; In 10: 2.11 0.16 2.12; O 149: 0.64 2.70 -1.22; O 135: -1.78 2.38 -0.72; O 114: -0.95 -2.53 1.47; Ga 18: -0.84 1.88 -2.31; Ga 36: -0.24 -1.51 2.82; Ga 32: 0.71 -3.07 0.72; O 94: 1.53 -1.95 2.11; O 91: -2.93 -0.31 1.43; Ga 48: -0.44 3.24 0.37; O 126: 1.12 2.86 1.35; Ga 22: 2.33 2.51 -0.09; In 5: -2.69 -2.28 0.25; In 11: -3.19 1.52 0.52; O 153: -1.58 2.79 1.89; In 1: -1.64 -1.67 -2.89; O 97: -3.25 -1.03 -1.58; O 107: -1.58 -3.15 -1.36; Ga 58: -0.54 1.96 3.20; O 154: 2.69 0.29 -2.92", "about_this_form": ["This form came from a search for H on metal, which usually isn't the lowest at this charge: in r²SCAN a hydroxyl beside a metal–metal bond is often lower.", "The film doesn't go back once this defect is undone, so its changes include a lasting rearrangement."], "atoms": [{"line": "O 1s of atom 94", "is": "the most changed O within 4 Å", "neighbours_(and_how_many_O_each_metal_has)": "Ga at 1.96 Å (4 O), Ga at 1.96 Å (4 O), In at 2.19 Å (5 O), Zn at 2.21 Å (5 O)", "from_the_defect_Å": 3.25, "in_the_perfect_film": "Ga at 1.84 Å (4 O), Zn at 2.03 Å (4 O), In at 2.07 Å (5 O)", "moved_from_there_Å": 0.3, "initial-state_shift_in_r²SCAN_eV": 0.45, "of_which_the_change_from_the_perfect_film_eV": 0.74, "shift_with_the_hole_eV": {"r²SCAN": 0.19, "LAK": 0.17, "HSE06": 0.2}}, {"line": "In 3d of atom 0", "is": "the nearest metal to an H on metal", "neighbours": "O at 2.09, 2.15, 2.16 and 2.25 Å; H at 1.83 Å; nearest metal Ga at 3.21 Å", "from_the_defect_Å": 1.83, "in_the_perfect_film": "O at 2.02, 2.06, 2.07 and 2.08 Å; nearest metal Ga at 3.32 Å", "moved_from_there_Å": 0.4, "initial-state_shift_in_r²SCAN_eV": -0.1, "of_which_the_change_from_the_perfect_film_eV": -0.31, "shift_with_the_hole_eV": {"r²SCAN": -0.27, "LAK": -0.27, "HSE06": -0.31}}], "other_atoms_within_4_Å": {"columns": "the atom (and its neighbours), its distance from the defect in Å, its initial-state shift in r²SCAN, and the change in that from the perfect film, in eV", "rows": ["O 75 (In2GaZn, was In2Ga) 2.66 -0.01 0.30", "O 161 (In2Ga) 2.69 -0.22 -0.34", "O 116 (InGa2) 2.71 0.39 -0.07", "O 137 (InGa2) 2.80 -0.32 -0.03", "In 10 (5 O) 3.00 0.52 0.34", "O 149 (Ga3Zn) 3.03 -0.06 0.05", "O 135 (InGa2) 3.05 0.07 0.13", "O 114 (InGa2) 3.07 0.09 -0.06", "Ga 18 (5 O) 3.09 0.06 0.28", "Ga 36 (4 O) 3.21 0.25 0.24", "Ga 32 (4 O) 3.23 0.30 0.39", "O 91 (In2Ga, was InGa2) 3.27 0.27 -0.61", "Ga 48 (5 O) 3.29 -0.12 0.10", "O 126 (Ga2Zn) 3.36 -0.23 0.09", "Ga 22 (5 O) 3.42 -0.10 -0.07", "In 5 (6 O, was 5 O) 3.54 0.09 -0.12", "In 11 (5 O) 3.57 0.36 -0.23", "O 153 (In2Ga2) 3.71 0.37 0.07", "In 1 (6 O) 3.72 -0.29 -0.09", "O 97 (In2Ga) 3.76 -0.16 -0.29", "O 107 (In2Ga, was In2Ga2) 3.78 -0.40 -0.22", "Ga 58 (4 O) 3.79 0.19 -0.03", "O 154 (InGa2) 3.98 0.19 -0.29"]}, "initial-state_shifts_in_r²SCAN_of_the_cell's_102_O": {"mean_change_from_the_perfect_film_of_the_14_within_4_Å_eV": -0.04, "greatest_eV": {"here": 0.95, "at_the_same_sites_in_the_perfect_film": 0.88}, "number_over_+0.8_eV": {"here": 1, "at_the_same_sites_in_the_perfect_film": 1}}, "rough_addition_to_the_shifts_beside_the_defect_if_it_were_alone,_with_no_background_or_free_carriers,_as_a_point_charge_in_the_film's_calculated_static_permittivity_eV": -0.22, "mean_seconds_for_one_hole_on_16_vCPUs,_with_the_last_two_starting_from_r²SCAN's_orbitals": {"the start in PBEsol": 297, "r²SCAN": 526, "LAK": 484, "HSE06": 2779}, "run_times": ["r²SCAN ground state, with core levels and field gradients, in VASP, 2 runs (174 to 175 atoms): 579 to 618 s each on 16 vCPUs (Intel Xeon).", "single points with a core hole in r²SCAN, then LAK, then HSE06, in VASP, 2 runs (175 atoms): 3,561 to 4,615 s each on 16 vCPUs (Intel Xeon).", "LAK ground state, with core levels and field gradients, in VASP (175 atoms): 759 s on 16 vCPUs (AMD EPYC).", "HSE06 ground state, with core levels and field gradients, in VASP (175 atoms): 3,049 s on 16 vCPUs (Intel Xeon)."]}